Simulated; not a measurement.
{"formula": "AgNi3O2F6", "space_group": "P-3m1", "property": "magnetic ground state among collinear orders", "method": {"name": "r²SCAN+U (U = 2.4 eV on Ni)", "program": "dft", "known_error": "On oxides and halides with a U in our tests, it told rightly whether a magnet has a net moment or is an antiferromagnet in 158 of 184, missed measured ordered moments by 0.3 μB on average, and gave an order to 10 of 11 that really have none. Its competing phases and elements may have used any of our builds. Put on one zero, their energies agreed within 0.13 meV per atom in nine of ten, but about one magnetic run in fifty ended in another state."}, "notes": ["The moments are spins alone, and a site's is that within a sphere whose radius is about 0.4 of its atom's shortest bond.", "The polarisation is averaged over about 0.1 eV."], "caution": "Some of these results are doubtful; see the notes after them.", "values": {"magnetic_order": "ferrimagnetic", "kind_of_order_is_decided_in_this_method": true, "net_moment_μB_per_formula_unit": 3.0, "magnetisation_T": 0.23, "site_moments_μB": {"Ag": -0.33, "Ni": 1.26, "O": -0.33}, "spin_polarisation_at_fermi_level_percent": 100, "whole_band_gap_of_the_insulating_spin_eV": 3.21, "list_of_orders": [{"order": "parallel spins on Ni with Ag opposed", "energy_meV_per_magnetic_atom": 0}, {"order": "spins opposed in 2/3 of the Ni–Ni pairs at 2.89 Å, 2/3 at 5.00 Å and none at 5.19 Å", "energy_meV_per_magnetic_atom": 20}, {"order": "spins opposed in 1/3 of the Ni–Ni pairs at 2.89 Å, 2/3 at 5.00 Å and none at 5.19 Å", "energy_meV_per_magnetic_atom": 23}, {"order": "spins opposed in 1/3 of the Ni–Ni pairs at 2.89 Å, 2/3 at 5.00 Å and all at 5.19 Å", "energy_meV_per_magnetic_atom": 24}]}, "structure": {"cell": {"a": 5.772, "c": 5.188}, "sites": [["Ag", "1a", 0, 0, 0], ["Ni", "3f", 0.5, 0, 0.5], ["O", "2d", "1/3", "2/3", 0.3349], ["F", "6i", 0.1727, 0.8273, 0.7122]], "relaxed_in": "r²SCAN+U (U = 2.4 eV on Ni)", "starting_structure": "a calculated one, made by putting other elements into a structure from the Materials Project or the Crystallography Open Database and relaxing it with the learned potential PET-OMat"}, "ground_state": {"method": "r²SCAN+U", "program": "dft", "energy_above_hull_meV_per_atom": 218}, "notes_on_the_results": {"notes": ["By their coarse meshes of k-points, the list's energies can be several meV off.", "In a separate calculation of its elastic constants at 0 K, a strain lowered the structure's energy, so it came out mechanically unstable. These values are for it undistorted.", "This is the lowest state found from 11 collinear starts. The list's distances and energies, per Ni, are from rougher runs with fewer k-points, on the structure relaxed from parallel spins. With the two compared states relaxed and with the full k-points, the best other state whose large spins aren't parallel lies 12.9 meV per Ni higher. The list leaves out further states, from +25 up.", "The best other state, which lay at +20 meV per Ni in the rougher runs, has relaxed into a structure that differs from the ground state's by a strain of up to 2.2% and shifts of up to 0.06 Å. A start with parallel spins that is relaxed from there reaches no clearly lower form.", "The electrons with a U may settle in several states, and this is the lowest that a search found in this cell.", "It is a half-metal, with its gap in the minority spin.", "The crystal comes out as a metal with its U, which suits insulators: a U favours moments, and an order of charges or orbitals that would open a gap can be missed."]}}